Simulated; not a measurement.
{"fragment": "Al(hfac)", "formula": "AlC5HO2F6", "abbreviations": {"hfac": "hexafluoroacetylacetonate, C5HO2F6"}, "face": "η₂-CuAl(001)", "about": "Part of a network of reactions for the thermal atomic layer deposition of CuAl on itself. The slab was cut from the crystal at rev-vdW-DF2's lattice (a = 12.064, b = 4.085, c = 6.914 Å), and is 11.3 Å thick, with its lowest 70% of atoms held and Al and Cu outermost. That cell is monoclinic, with β = 124.9°. In rev-vdW-DF2 it had the lowest surface energy of 43 endings of 6 low-index faces that aren't polar, each in its smallest cell, at chemical potentials midway between those of the film's equilibria with its two neighbouring solids. In rev-vdW-DF2's tests of this slab with Cl, CO and an adatom, a finer k-mesh than the energies' moved an energy of adsorption by up to 0.02 eV (1.6%), a wider cell (where the site was the same) by 0.01 eV (1.1%), and more held layers by 0.05 eV (3.6%), where the percentages are of those energies' mean size. The film is taken to be this form of the crystal, though it may grow in another, or be amorphous.", "method": "Plane-wave PAW DFT. rev-vdW-DF2 made the structures and vibrations, from starts that learned potentials proposed, and r²SCAN+rVV10, optB88-vdW and RPBE are single points on those structures. optB88-vdW is close kin to rev-vdW-DF2, so their agreement shows little, and RPBE has no dispersion, so it binds large fragments too weakly. A star marks what is adsorbed. Each fragment is alone in its cell on a clean face, where a film that grows is crowded and rough. Energies are electronic, with no zero-point energy unless they say so. The slab is Al72Cu66, with its lowest 96 atoms held, in a cell of 1.48 nm² by 30 Å, with a dipole correction. Its k-mesh is 2×2 shifted for structures and 3×3 shifted for energies, which are extrapolated from a Gaussian smearing of 0.2 eV. Each energy had a search for lower electronic states. rev-vdW-DF2's also tested for a magnet, and the other methods have spin only where it found one. Free molecules and solids were relaxed in rev-vdW-DF2 too, in cells and meshes of their own, and each method has one cutoff for them and the slab. Atoms count as bonded within 1.22 times the sum of their covalent radii plus 0.1 Å, and hollows of different stacking aren't told apart. Wavenumbers are with the slab held still, so by the reduced mass the stretch of a bond to one of its atoms is too low, by up to about half where that atom is much the lighter.", "search": "The learned potential PET-MAD relaxed 112 starts, which were made by docking it at random sites. It then tried 96 changes to the lowest. Another learned potential relaxed 144 more starts. DFT relaxed 4 of the proposed structures.", "known_errors": ["Against 9 binding energies of H, O and small molecules on Ru, Rh and Ir, derived from measurements, the mean absolute error was 0.33 eV (29% of the mean size) in rev-vdW-DF2, 0.49 (43%) in r²SCAN+rVV10, 0.33 (29%) in optB88-vdW and 0.29 (25%) in RPBE. In rev-vdW-DF2, all of them were too strong. RPBE's error is mostly that of NH₃ and two alkanes, which it binds too weakly or not at all. In rev-vdW-DF2, 7 differences between them of over 0.2 eV (0.61 on average) were 25% off, and 100% had the right sign. So rev-vdW-DF2 missed our pass mark (0.2 eV and 25%, with differences under 50% off and 85% right in sign). Trends between faces are barely tested. No measured case had a halogen, a precursor or a large ligand, or was on Mo or a compound.", "In all 26 whole reactions that were checked against tabulated enthalpies (of metal halides, carbonyls and RuO₄), all four methods put the way from the gaseous precursor to the film too far uphill, by a mean 1.6 to 1.9 eV a molecule (47% to 57% of the mean size). Their spread doesn't show this error, and how it's shared among the steps is unknown.", "A random 75 early fragments were searched again, about three times as hard and from another seed. In rev-vdW-DF2 that found a state over 0.1 eV lower (3% of a mean formation energy) in 6 of them, by at most 0.8 eV. The larger ones among them had had about 50 to 65 starts on PET-MAD, where later ones have 112."], "first_starts_that_became_something_else_on_PET-MAD": {"Al(CF2C(O)CHC(CF3)O)* + F*": 36, "Al(CF2C(O)CHC(CF2)O)* + 2 F*": 3, "Al(CF2C(O)CHC(CF3)O)F*": 2, "Al(cyclo[C(CF3)(O)C(CF3)(O)CH])*": 2, "others": 3}, "formation_energy_eV": {"reaction": "Al(solid) + 2 H2O(g) + 5 CH4(g) + 6 HF(g) → Al(hfac)* + 14.5 H2(g)", "rev-vdW-DF2": 6.45, "r²SCAN+rVV10": 7.16, "optB88-vdW": 5.82, "RPBE": 9.72, "range": "3.90 eV, 54% of their mean size (1.34 eV without RPBE)", "signs": "agree"}, "in_rev-vdW-DF2": {"bonded": "Al to 1 Al and 1 Cu; O to 1 Al (×2); C to 1 Al", "bonds_to_the_slab_Å": {"Al1–Cu(s)": [2.51], "Al1–Al(s)": [2.75], "O2–Al(s)": [1.92], "C6–Al(s)": [2.21], "O7–Al(s)": [1.88]}, "own_bonds_Å": {"Al1–O2": 1.93, "O2–C3": 1.4, "C3–C4": 1.35, "C4–C6": 1.47, "Al1–O7": 1.91, "C6–O7": 1.46, "C6–C8": 1.52, "C8–F9": 1.36, "C8–F10": 1.36, "C8–F11": 1.36, "C3–C12": 1.5, "C12–F13": 1.36, "C12–F14": 1.36, "C12–F15": 1.35}, "bader_charge_e": -1.45, "bader_charges_e": {"Al1": 1.27, "O2": -1.44, "C3": 0.44, "C4": -0.01, "C6": 0.02, "O7": -1.43, "C8": 1.7, "F9": -0.66, "F10": -0.64, "F11": -0.62, "C12": 1.73, "F13": -0.62, "F14": -0.64, "F15": -0.63}, "work_function_eV": {"clean": 4.1, "with_it": 4.5}, "d_band_centre_of_the_bonded_atoms_when_clean_eV": -3.42, "largest_move_of_a_slab_atom_Å": 0.44, "poses_and_their_eV_above_it_on_the_structures_mesh": [["Al to 1 Al and 1 Cu; O to 1 Al (×2); C to 1 Al", 0.0], ["Al to 3 Al and 2 Cu; O to 1 Al (×2); C to 1 Al", 0.11], ["Al to 3 Al and 2 Cu; O to 1 Al (×2); C to 1 Cu", 0.36]], "structure_Å": "Al1 0.00 0.00 1.93; O2 1.89 0.38 1.89; C3 2.30 1.42 2.73; C4 1.68 2.61 2.82; H5 2.11 3.34 3.52; C6 0.47 3.03 2.08; O7 -0.31 1.87 1.68; C8 -0.39 3.87 3.01; F9 -1.54 4.30 2.42; F10 0.28 4.97 3.42; F11 -0.78 3.20 4.13; C12 3.44 1.02 3.63; F13 3.05 0.02 4.47; F14 4.52 0.55 2.95; F15 3.86 2.05 4.40; Al(s) -0.98 1.62 -0.06; Cu(s) -1.58 -0.86 0.18; Al(s) 2.62 0.49 0.12; Al(s) 1.16 4.16 0.32"}, "run_times": ["a search for a fragment's poses with the learned potential PET-MAD (153 atoms): 3,391 s on 16 vCPUs (Intel Xeon).", "relaxations with a learned potential, and not DFT (153 atoms): 37 s on one shared H100.", "rev-vdW-DF2 relaxation of a slab, 5 runs (138 to 153 atoms): 83 to 1,569 s each on 16 vCPUs (AMD EPYC, Intel Xeon).", "rev-vdW-DF2 single point on a slab, with a search for lower electronic states, 2 runs (138 atoms): 58 to 892 s each on 16 vCPUs (AMD EPYC, Intel Xeon).", "r²SCAN+rVV10 single point on a slab, with a search for lower electronic states, 2 runs (138 to 153 atoms): 311 to 456 s each on 16 vCPUs (AMD EPYC).", "optB88-vdW single point on a slab, with a search for lower electronic states, 2 runs (138 to 153 atoms): 111 to 238 s each on 16 vCPUs (AMD EPYC, Intel Xeon).", "RPBE single point on a slab, with a search for lower electronic states, 2 runs (138 to 153 atoms): 166 to 318 s each on 16 vCPUs (Intel Xeon).", "a run of the DFT code that needed more memory (153 atoms): 901 s on 16 vCPUs (Intel Xeon).", "rev-vdW-DF2 single point on a slab, with a search for lower electronic states (153 atoms): 1,144 s on 32 vCPUs (Intel Xeon).", "rev-vdW-DF2 force constants of an adsorbate by finite differences in the DFT code, 3 runs (153 atoms): 1,052 to 4,302 s each on 16 vCPUs (AMD EPYC, Intel Xeon)."]}